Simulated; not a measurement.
{"formula": "Fe3Co2", "space_group": "R-3m", "property": "magnetic moments under pressure", "method": {"name": "r²SCAN, from cells of slightly less and more volume with the shape and atoms relaxed, at 0 K", "program": "dft", "known_error": "In our tests of r²SCAN on three strongly magnetic metals, the net moment's fall with pressure was within 12% of the measured one in two of them, but three times too small in YFe₂, and in 29 crystals whose d ln m/d ln V was 1 or more, another meta-GGA found no magnetic order in half, and typically differed by a factor of two in the rest."}, "notes": ["The remaining notes are on the crystal's structure and ground state.", "r²SCAN puts the magnetic metals Cr, Fe and Co too low in energy beside many of their compounds, so one that has been made can seem unstable, most of all where that element is among its competing phases.", "r²SCAN can give a metal moments that are too large, or that the real one lacks, and can choose the wrong order."], "caution": "The crystal's structure or ground state is in some doubt; see the notes after the results.", "structure": {"cell": {"a": 4.015, "c": 12.312}, "sites": [["Fe", "3a", 0, 0, 0], ["Fe", "6c", 0, 0, 0.2031], ["Co", "6c", 0, 0, 0.4005]], "relaxed_in": "r²SCAN", "starting_structure": "a calculated one from the Alexandria database"}, "values": {"log_moment_slope_with_log_volume": 0.42, "hydrostatic_bulk_modulus_GPa": 195}, "ground_state": {"method": "r²SCAN", "program": "dft", "energy_above_hull_meV_per_atom": 33, "magnetic_order": "ferromagnetic"}, "notes_on_the_results": {"notes": ["With 2% less and more volume (steps of 0.02 in ln V), and the shape and atoms relaxed, in the same magnetic order, the pressure changes by +4.07 and −3.74 GPa, which is a bulk modulus of 195 GPa. Each 1% of volume changes a by 0.32% and c by 0.35%.", "The integral of the spin density's size, which is 2.71 μB per atom, changes by −0.88% when squeezed and by +0.80% when stretched, so d ln m/d ln V is 0.42. The net moment changes by −0.076 and +0.066 μB per formula unit.", "The remaining notes are on the crystal's structure and ground state.", "Another structure of this formula, one from Alexandria in space group I4/mmm, lies 30 meV per atom below the crystal."]}, "run_times": {"this_property": ["r²SCAN relaxation in a fixed cell, 5 runs (5 atoms, 1,600 k-points, spin-polarised): from 8 s (1 step) to 14 s (3 steps) on 16 vCPUs (AMD EPYC), summing to 53 s."]}}